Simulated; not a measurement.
{"material": "amorphous P₂Zr₂O₉ on 4H-SiC", "family": "amorphous insulators on GaN and silicon carbide", "design": {"channel": "4H-SiC", "host": "P", "guest": "Zr", "share": 0.5, "nitrogen": 0}, "what": "one periodic stack of amorphous P₂Zr₂O₉ and 4H-SiC(0001), with two interfaces", "formula": "Zr16C120H24O84P16Si120", "method": "Quenched from the melt with the learned potential PET-MAD, and partly relaxed in r²SCAN with the channel's inner planes held. The barriers use this stack's line-up, HSE06 edges for the channel, and dielectric-dependent PBE0 edges for the vibrating glass. The channel is two mirrored halves, whose backs are capped with hydrogen and face each other across a gap.", "check_against_measurements": {"summary": "Barriers for holes were compared with 18 photoemission values from three groups, mostly of simple oxides on GaN. A change of insulator within one group's values was 0.63 eV off, against 1.03 eV for predicting no change, but among the metal oxides alone it was hardly better than predicting no change. Barriers for electrons failed the same check (1.6 eV off, no better than no change), and oxynitrides, the interface's own dipole and the other properties are unchecked.", "properties": {"barrier for holes": {"bar": "missed, with an error in a change of 0.63 eV, where 0.5 was allowed and predicting no change gives 1.03", "least_change_taken_as_resolved": "0.65 eV"}}, "failed": {"barrier for electrons": "an error in a change of 1.63 eV, against a bar of 0.50 and 1.60 for predicting no change"}}, "known_limit": "Against 12 measured cases on GaN and SiC, ten of this method's conduction edges were within about 0.8 eV, as often high as low. MgO's was about 3 eV too low, and that of an oxide of Al and Ti 1.5 eV too high. So a change in the barrier for electrons between insulators was no better than predicting none.", "caveats": ["By our own rule, a cell is partly crystallised if its cations' strongest Bragg peak is over half a perfect crystal's. Glassy ones have 0.15 to 0.4 of it, and some lie between.", "The hybrid's gaps of these glasses can miss those of real films by about 2 eV either way. Silica's is 9.9 eV against a measured 8.9 (Afanas'ev and Stesmans, 2000), and MgO's barriers on GaN are 2.3 eV for holes and 0.1 for electrons, against a measured 1.2 and 2.8 (Supardan and colleagues, 2019)."], "quench_ps": 13.8, "partly_crystallised": false, "strongest_bragg_peak_of_the_cations": 0.212, "barriers_ev": {"electrons": 1.538, "holes": 2.937}, "r2scan_gap_at_one_k_point_ev": 1.925, "largest_force_left_ev_angstrom": 0.52, "structure_from_learned_potential": {"lattice_angstrom": [[9.228, 5.328, 0.0], [-9.228, 5.328, 0.0], [0.0, 0.0, 47.876]], "sites_fractional": [["Si", 0.9943, 0.4996, 0.5743], ["Si", 0.163, 0.8362, 0.5744], ["Si", 0.9971, 0.9997, 0.5701], ["Si", 0.1654, 0.333, 0.575], ["Si", 0.3319, 0.6706, 0.5742], ["Si", 0.3304, 0.1664, 0.5717], ["Si", 0.501, 0.5027, 0.5737], ["Si", 0.6614, 0.8333, 0.5725], ["Si", 0.4979, 0.0014, 0.5725], ["Si", 0.6649, 0.3377, 0.5731], ["Si", 0.8317, 0.6674, 0.5708], ["Si", 0.8325, 0.1663, 0.5737], ["C", 0.163, 0.6678, 0.5612], ["C", 0.3304, 0.9992, 0.5592], ["C", 0.1652, 0.1696, 0.5592], ["C", 0.3309, 0.5007, 0.5614], ["C", 0.4972, 0.8345, 0.5591], ["C", 0.4977, 0.3347, 0.5593], ["C", 0.6642, 0.6688, 0.5588], ["C", 0.8291, 0.9993, 0.5589], ["C", 0.6664, 0.1692, 0.5601], ["C", 0.8314, 0.4996, 0.5588], ["C", 0.9997, 0.8341, 0.5584], ["C", 0.0003, 0.3344, 0.5609], ["Si", 0.1658, 0.667, 0.521], ["Si", 0.3326, 0.9993, 0.5201], ["Si", 0.1667, 0.1682, 0.5199], ["Si", 0.3324, 0.4997, 0.521], ["Si", 0.4994, 0.8334, 0.52], ["Si", 0.4999, 0.3338, 0.5201], ["Si", 0.6659, 0.6671, 0.5199], ["Si", 0.8319, 0.9996, 0.5198], ["Si", 0.6668, 0.1673, 0.5205], ["Si", 0.833, 0.4994, 0.5199], ["Si", 0.0004, 0.8333, 0.5196], ["Si", 0.0005, 0.3336, 0.5208], ["C", 0.1667, 0.5, 0.5068], ["C", 0.3333, 0.8333, 0.5068], ["C", 0.1667, 1.0, 0.5068], ["C", 0.3333, 0.3333, 0.5068], ["C", 0.5, 0.6667, 0.5068], ["C", 0.5, 0.1667, 0.5068], ["C", 0.6667, 0.5, 0.5068], ["C", 0.8333, 0.8333, 0.5068], ["C", 0.6667, 1.0, 0.5068], ["C", 0.8333, 0.3333, 0.5068], ["C", 0.0, 0.6667, 0.5068], ["C", 0.0, 0.1667, 0.5068], ["Si", 0.1667, 0.5, 0.4672], ["Si", 0.3333, 0.8333, 0.4672], ["Si", 0.1667, 1.0, 0.4672], ["Si", 0.3333, 0.3333, 0.4672], ["Si", 0.5, 0.6667, 0.4672], ["Si", 0.5, 0.1667, 0.4672], ["Si", 0.6667, 0.5, 0.4672], ["Si", 0.8333, 0.8333, 0.4672], ["Si", 0.6667, 1.0, 0.4672], ["Si", 0.8333, 0.3333, 0.4672], ["Si", 0.0, 0.6667, 0.4672], ["Si", 0.0, 0.1667, 0.4672], ["C", 0.1667, 0.6667, 0.454], ["C", 0.3333, 0.0, 0.454], ["C", 0.1667, 0.1667, 0.454], ["C", 0.3333, 0.5, 0.454], ["C", 0.5, 0.8333, 0.454], ["C", 0.5, 0.3333, 0.454], ["C", 0.6667, 0.6667, 0.454], ["C", 0.8333, 0.0, 0.454], ["C", 0.6667, 0.1667, 0.454], ["C", 0.8333, 0.5, 0.454], ["C", 0.0, 0.8333, 0.454], ["C", 0.0, 0.3333, 0.454], ["Si", 0.1667, 0.6667, 0.4146], ["Si", 0.3333, 0.0, 0.4146], ["Si", 0.1667, 0.1667, 0.4146], ["Si", 0.3333, 0.5, 0.4146], ["Si", 0.5, 0.8333, 0.4146], ["Si", 0.5, 0.3333, 0.4146], ["Si", 0.6667, 0.6667, 0.4146], ["Si", 0.8333, 0.0, 0.4146], ["Si", 0.6667, 0.1667, 0.4146], ["Si", 0.8333, 0.5, 0.4146], ["Si", 0.0, 0.8333, 0.4146], ["Si", 0.0, 0.3333, 0.4146], ["C", 1.0, 0.5, 0.4016], ["C", 0.1667, 0.8333, 0.4016], ["C", 0.0, 0.0, 0.4016], ["C", 0.1667, 0.3333, 0.4016], ["C", 0.3333, 0.6667, 0.4016], ["C", 0.3333, 0.1667, 0.4016], ["C", 0.5, 0.5, 0.4016], ["C", 0.6667, 0.8333, 0.4016], ["C", 0.5, 1.0, 0.4016], ["C", 0.6667, 0.3333, 0.4016], ["C", 0.8333, 0.6667, 0.4016], ["C", 0.8333, 0.1667, 0.4016], ["Si", 1.0, 0.5, 0.362], ["Si", 0.1667, 0.8333, 0.362], ["Si", 0.0, 0.0, 0.362], ["Si", 0.1667, 0.3333, 0.362], ["Si", 0.3333, 0.6667, 0.362], ["Si", 0.3333, 0.1667, 0.362], ["Si", 0.5, 0.5, 0.362], ["Si", 0.6667, 0.8333, 0.362], ["Si", 0.5, 1.0, 0.362], ["Si", 0.6667, 0.3333, 0.362], ["Si", 0.8333, 0.6667, 0.362], ["Si", 0.8333, 0.1667, 0.362], ["C", 0.1667, 0.6667, 0.3489], ["C", 0.3333, 0.0, 0.3489], ["C", 0.1667, 0.1667, 0.3489], ["C", 0.3333, 0.5, 0.3489], ["C", 0.5, 0.8333, 0.3489], ["C", 0.5, 0.3333, 0.3489], ["C", 0.6667, 0.6667, 0.3489], ["C", 0.8333, 0.0, 0.3489], ["C", 0.6667, 0.1667, 0.3489], ["C", 0.8333, 0.5, 0.3489], ["C", 0.0, 0.8333, 0.3489], ["C", 0.0, 0.3333, 0.3489], ["H", 0.1667, 0.6667, 0.3265], ["H", 0.3333, 0.0, 0.3265], ["H", 0.1667, 0.1667, 0.3265], ["H", 0.3333, 0.5, 0.3265], ["H", 0.5, 0.8333, 0.3265], ["H", 0.5, 0.3333, 0.3265], ["H", 0.6667, 0.6667, 0.3265], ["H", 0.8333, 0.0, 0.3265], ["H", 0.6667, 0.1667, 0.3265], ["H", 0.8333, 0.5, 0.3265], ["H", 0.0, 0.8333, 0.3265], ["H", 0.0, 0.3333, 0.3265], ["Si", 0.9958, 0.5021, 0.0006], ["Si", 0.1708, 0.8368, 0.0001], ["Si", 0.9971, 0.004, 0.0002], ["Si", 0.1669, 0.3369, 0.9985], ["Si", 0.3333, 0.6719, 0.0005], ["Si", 0.3333, 0.1734, 0.9977], ["Si", 0.5006, 0.5017, 0.0], ["Si", 0.6703, 0.8388, 0.0011], ["Si", 0.4957, 0.999, 0.0002], ["Si", 0.6687, 0.3393, 0.0005], ["Si", 0.8333, 0.6659, 0.001], ["Si", 0.8328, 0.164, 0.0004], ["C", 0.1643, 0.6672, 0.0134], ["C", 0.3332, 0.0052, 0.013], ["C", 0.1654, 0.1692, 0.0125], ["C", 0.3333, 0.5039, 0.0127], ["C", 0.5015, 0.8359, 0.0136], ["C", 0.501, 0.3351, 0.0132], ["C", 0.6681, 0.6697, 0.0128], ["C", 0.8337, 0.0021, 0.0152], ["C", 0.6655, 0.1679, 0.0116], ["C", 0.8329, 0.5017, 0.015], ["C", 0.0013, 0.8361, 0.0117], ["C", 0.9984, 0.3351, 0.012], ["Si", 0.1661, 0.6665, 0.0527], ["Si", 0.3333, 0.0015, 0.0523], ["Si", 0.1666, 0.1672, 0.052], ["Si", 0.3331, 0.5006, 0.0522], ["Si", 0.5003, 0.8336, 0.0528], ["Si", 0.4999, 0.3332, 0.0524], ["Si", 0.6668, 0.667, 0.0525], ["Si", 0.8336, 0.0006, 0.0535], ["Si", 0.6662, 0.1667, 0.0522], ["Si", 0.8331, 0.5002, 0.0534], ["Si", 0.0006, 0.8341, 0.0522], ["Si", 0.0, 0.3335, 0.0521], ["C", 0.1667, 0.5, 0.0656], ["C", 0.3333, 0.8333, 0.0656], ["C", 0.1667, 1.0, 0.0656], ["C", 0.3333, 0.3333, 0.0656], ["C", 0.5, 0.6667, 0.0656], ["C", 0.5, 0.1667, 0.0656], ["C", 0.6667, 0.5, 0.0656], ["C", 0.8333, 0.8333, 0.0656], ["C", 0.6667, 1.0, 0.0656], ["C", 0.8333, 0.3333, 0.0656], ["C", 0.0, 0.6667, 0.0656], ["C", 0.0, 0.1667, 0.0656], ["Si", 0.1667, 0.5, 0.1052], ["Si", 0.3333, 0.8333, 0.1052], ["Si", 0.1667, 1.0, 0.1052], ["Si", 0.3333, 0.3333, 0.1052], ["Si", 0.5, 0.6667, 0.1052], ["Si", 0.5, 0.1667, 0.1052], ["Si", 0.6667, 0.5, 0.1052], ["Si", 0.8333, 0.8333, 0.1052], ["Si", 0.6667, 1.0, 0.1052], ["Si", 0.8333, 0.3333, 0.1052], ["Si", 0.0, 0.6667, 0.1052], ["Si", 0.0, 0.1667, 0.1052], ["C", 0.1667, 0.6667, 0.1184], ["C", 0.3333, 0.0, 0.1184], ["C", 0.1667, 0.1667, 0.1184], ["C", 0.3333, 0.5, 0.1184], ["C", 0.5, 0.8333, 0.1184], ["C", 0.5, 0.3333, 0.1184], ["C", 0.6667, 0.6667, 0.1184], ["C", 0.8333, 0.0, 0.1184], ["C", 0.6667, 0.1667, 0.1184], ["C", 0.8333, 0.5, 0.1184], ["C", 0.0, 0.8333, 0.1184], ["C", 0.0, 0.3333, 0.1184], ["Si", 0.1667, 0.6667, 0.1578], ["Si", 0.3333, 0.0, 0.1578], ["Si", 0.1667, 0.1667, 0.1578], ["Si", 0.3333, 0.5, 0.1578], ["Si", 0.5, 0.8333, 0.1578], ["Si", 0.5, 0.3333, 0.1578], ["Si", 0.6667, 0.6667, 0.1578], ["Si", 0.8333, 0.0, 0.1578], ["Si", 0.6667, 0.1667, 0.1578], ["Si", 0.8333, 0.5, 0.1578], ["Si", 0.0, 0.8333, 0.1578], ["Si", 0.0, 0.3333, 0.1578], ["C", 1.0, 0.5, 0.1708], ["C", 0.1667, 0.8333, 0.1708], ["C", 0.0, 0.0, 0.1708], ["C", 0.1667, 0.3333, 0.1708], ["C", 0.3333, 0.6667, 0.1708], ["C", 0.3333, 0.1667, 0.1708], ["C", 0.5, 0.5, 0.1708], ["C", 0.6667, 0.8333, 0.1708], ["C", 0.5, 1.0, 0.1708], ["C", 0.6667, 0.3333, 0.1708], ["C", 0.8333, 0.6667, 0.1708], ["C", 0.8333, 0.1667, 0.1708], ["Si", 1.0, 0.5, 0.2104], ["Si", 0.1667, 0.8333, 0.2104], ["Si", 0.0, 0.0, 0.2104], ["Si", 0.1667, 0.3333, 0.2104], ["Si", 0.3333, 0.6667, 0.2104], ["Si", 0.3333, 0.1667, 0.2104], ["Si", 0.5, 0.5, 0.2104], ["Si", 0.6667, 0.8333, 0.2104], ["Si", 0.5, 1.0, 0.2104], ["Si", 0.6667, 0.3333, 0.2104], ["Si", 0.8333, 0.6667, 0.2104], ["Si", 0.8333, 0.1667, 0.2104], ["C", 0.1667, 0.6667, 0.2235], ["C", 0.3333, 0.0, 0.2235], ["C", 0.1667, 0.1667, 0.2235], ["C", 0.3333, 0.5, 0.2235], ["C", 0.5, 0.8333, 0.2235], ["C", 0.5, 0.3333, 0.2235], ["C", 0.6667, 0.6667, 0.2235], ["C", 0.8333, 0.0, 0.2235], ["C", 0.6667, 0.1667, 0.2235], ["C", 0.8333, 0.5, 0.2235], ["C", 0.0, 0.8333, 0.2235], ["C", 0.0, 0.3333, 0.2235], ["H", 0.1667, 0.6667, 0.2459], ["H", 0.3333, 0.0, 0.2459], ["H", 0.1667, 0.1667, 0.2459], ["H", 0.3333, 0.5, 0.2459], ["H", 0.5, 0.8333, 0.2459], ["H", 0.5, 0.3333, 0.2459], ["H", 0.6667, 0.6667, 0.2459], ["H", 0.8333, 0.0, 0.2459], ["H", 0.6667, 0.1667, 0.2459], ["H", 0.8333, 0.5, 0.2459], ["H", 0.0, 0.8333, 0.2459], ["H", 0.0, 0.3333, 0.2459], ["O", 0.8391, 0.1553, 0.6074], ["O", 0.2543, 0.9656, 0.8268], ["O", 0.8175, 0.5518, 0.659], ["O", 0.343, 0.6898, 0.6076], ["O", 0.4541, 0.8625, 0.8167], ["O", 0.4736, 0.6452, 0.8741], ["Zr", 0.6845, 0.5901, 0.6347], ["P", 0.8329, 0.5064, 0.9526], ["O", 0.0454, 0.8889, 0.6795], ["Zr", 0.8826, 0.4134, 0.6452], ["O", 0.6633, 0.9542, 0.6596], ["O", 0.9666, 0.0013, 0.9663], ["P", 0.8287, 0.9986, 0.9519], ["O", 0.8151, 0.3018, 0.693], ["O", 0.3322, 0.7025, 0.9669], ["O", 0.8803, 0.9679, 0.7039], ["O", 0.9993, 0.8476, 0.7282], ["P", 0.8914, 0.5455, 0.8266], ["O", 0.4107, 0.9302, 0.7352], ["Zr", 0.5599, 0.134, 0.7536], ["O", 0.3234, 0.1569, 0.6055], ["O", 0.0411, 0.3926, 0.7205], ["O", 0.6864, 0.0064, 0.8386], ["P", 0.5871, 0.017, 0.8174], ["O", 0.7401, 0.4761, 0.8134], ["Zr", 0.8382, 0.684, 0.8895], ["O", 0.3343, 0.8398, 0.9216], ["O", 0.8915, 0.5108, 0.7263], ["O", 0.6527, 0.8394, 0.6073], ["O", 0.1923, 0.7649, 0.7629], ["P", 0.323, 0.5141, 0.802], ["O", 0.8225, 0.9974, 0.9219], ["O", 0.0507, 0.3681, 0.6533], ["O", 0.1869, 0.4177, 0.8218], ["O", 0.173, 0.7466, 0.7103], ["O", 0.314, 0.6597, 0.7305], ["O", 0.2937, 0.6273, 0.7899], ["O", 0.3505, 0.6947, 0.6673], ["O", 0.6904, 0.2229, 0.6493], ["O", 0.4666, 0.5758, 0.8192], ["Zr", 0.2271, 0.7729, 0.8057], ["P", 0.5954, 0.621, 0.6965], ["O", 0.5267, 0.3537, 0.6574], ["O", 0.9688, 0.5046, 0.9661], ["O", 0.4135, 0.3971, 0.8996], ["O", 0.9532, 0.4339, 0.8262], ["O", 0.8302, 0.5104, 0.9221], ["P", 0.138, 0.2996, 0.643], ["O", 0.0421, 0.1335, 0.6482], ["O", 0.1938, 0.6423, 0.8398], ["O", 0.4997, 0.4943, 0.9669], ["O", 0.2848, 0.1068, 0.6574], ["O", 0.3433, 0.4183, 0.7811], ["P", 0.1054, 0.4764, 0.8427], ["Zr", 0.3418, 0.3706, 0.9404], ["O", 0.4705, 0.9732, 0.9662], ["O", 0.5055, 0.1819, 0.7071], ["Zr", 0.618, 0.103, 0.6842], ["Zr", 0.5472, 0.4353, 0.7909], ["O", 0.3343, 0.1964, 0.9646], ["P", 0.3829, 0.098, 0.814], ["O", 0.8287, 0.6612, 0.6041], ["O", 0.6558, 0.3433, 0.6071], ["O", 0.9972, 0.0027, 0.6037], ["O", 0.3878, 0.0464, 0.7839], ["O", 0.5879, 0.6498, 0.6656], ["O", 0.7855, 0.2622, 0.7446], ["P", 0.2755, 0.7794, 0.7362], ["O", 0.4939, 0.0047, 0.6067], ["O", 0.443, 0.9937, 0.6583], ["O", 0.0837, 0.4097, 0.87], ["O", 0.6465, 0.0765, 0.7883], ["O", 0.4005, 0.2464, 0.8161], ["O", 0.154, 0.8516, 0.6086], ["O", 0.8341, 0.6412, 0.9668], ["O", 0.5175, 0.5142, 0.6072], ["O", 0.4608, 0.4829, 0.706], ["O", 0.1593, 0.1155, 0.7094], ["P", 0.3333, 0.8373, 0.9516], ["O", 0.5511, 0.3067, 0.763], ["O", 0.6072, 0.761, 0.7118], ["O", 0.6947, 0.8636, 0.9672], ["O", 0.7651, 0.7716, 0.8595], ["O", 0.1968, 0.837, 0.9662], ["Zr", 0.9425, 0.6638, 0.6973], ["O", 0.391, 0.5736, 0.925], ["Zr", 0.2019, 0.567, 0.6933], ["Zr", 0.6147, 0.7781, 0.8415], ["O", 0.0027, 0.6759, 0.8095], ["O", 0.1742, 0.3446, 0.965], ["O", 0.6987, 0.3682, 0.9662], ["O", 0.8894, 0.5822, 0.857], ["O", 0.8633, 0.834, 0.6436], ["Zr", 0.4832, 0.1755, 0.6324], ["O", 0.5282, 0.1181, 0.8293], ["O", 0.8295, 0.1355, 0.9665], ["O", 0.9764, 0.4883, 0.608], ["O", 0.6401, 0.6278, 0.9091], ["O", 0.7354, 0.6285, 0.705], ["Zr", 0.3797, 0.2633, 0.687], ["O", 0.7635, 0.8983, 0.7526], ["O", 0.7214, 0.8211, 0.8035], ["O", 0.0378, 0.5722, 0.6741], ["O", 0.6663, 0.625, 0.77], ["O", 0.2681, 0.3594, 0.6623], ["P", 0.4822, 0.5687, 0.9002], ["Zr", 0.8209, 0.9884, 0.6329], ["P", 0.7366, 0.9106, 0.7223], ["O", 0.9851, 0.8271, 0.9076], ["P", 0.8856, 0.3637, 0.7221], ["O", 0.1712, 0.3286, 0.6108], ["Zr", 0.099, 0.9595, 0.6359], ["P", 0.7892, 0.7819, 0.7789], ["O", 0.6841, 0.0165, 0.7172], ["Zr", 0.4644, 0.8339, 0.6377], ["P", 0.034, 0.9637, 0.7067]]}, "structure_after_r2scan": {"lattice_angstrom": [[9.228, 5.328, 0.0], [-9.228, 5.328, 0.0], [0.0, 0.0, 47.876]], "sites_fractional": [["Si", 0.9972, 0.4972, 0.5734], ["Si", 0.1649, 0.8327, 0.5733], ["Si", 0.0009, 0.9981, 0.5693], ["Si", 0.1703, 0.332, 0.5739], ["Si", 0.3336, 0.6682, 0.573], ["Si", 0.3328, 0.1632, 0.5717], ["Si", 0.5005, 0.5005, 0.5725], ["Si", 0.6648, 0.8321, 0.5717], ["Si", 0.5002, 0.9982, 0.5714], ["Si", 0.6656, 0.3348, 0.5722], ["Si", 0.8321, 0.6651, 0.5712], ["Si", 0.8379, 0.166, 0.5738], ["C", 0.1648, 0.6653, 0.5607], ["C", 0.3328, 0.9972, 0.559], ["C", 0.1687, 0.1679, 0.5591], ["C", 0.3326, 0.4996, 0.5605], ["C", 0.4998, 0.8325, 0.5588], ["C", 0.4985, 0.3323, 0.5592], ["C", 0.6657, 0.667, 0.5589], ["C", 0.8324, 0.9988, 0.559], ["C", 0.6695, 0.1678, 0.5605], ["C", 0.833, 0.4982, 0.559], ["C", 0.0001, 0.8308, 0.5584], ["C", 0.0035, 0.3329, 0.5607], ["Si", 0.1661, 0.6665, 0.5205], ["Si", 0.3329, 0.9991, 0.5198], ["Si", 0.1675, 0.1678, 0.5197], ["Si", 0.3327, 0.4996, 0.5204], ["Si", 0.4998, 0.833, 0.5196], ["Si", 0.4997, 0.3331, 0.5199], ["Si", 0.6663, 0.6668, 0.5197], ["Si", 0.8325, 0.9996, 0.5197], ["Si", 0.6676, 0.1671, 0.5203], ["Si", 0.8332, 0.4994, 0.5198], ["Si", 0.0001, 0.8322, 0.5195], ["Si", 0.001, 0.3332, 0.5205], ["C", 0.1667, 0.5, 0.5068], ["C", 0.3333, 0.8333, 0.5068], ["C", 0.1667, 1.0, 0.5068], ["C", 0.3333, 0.3333, 0.5068], ["C", 0.5, 0.6667, 0.5068], ["C", 0.5, 0.1667, 0.5068], ["C", 0.6667, 0.5, 0.5068], ["C", 0.8333, 0.8333, 0.5068], ["C", 0.6667, 1.0, 0.5068], ["C", 0.8333, 0.3333, 0.5068], ["C", 0.0, 0.6667, 0.5068], ["C", 0.0, 0.1667, 0.5068], ["Si", 0.1667, 0.5, 0.4672], ["Si", 0.3333, 0.8333, 0.4672], ["Si", 0.1667, 1.0, 0.4672], ["Si", 0.3333, 0.3333, 0.4672], ["Si", 0.5, 0.6667, 0.4672], ["Si", 0.5, 0.1667, 0.4672], ["Si", 0.6667, 0.5, 0.4672], ["Si", 0.8333, 0.8333, 0.4672], ["Si", 0.6667, 1.0, 0.4672], ["Si", 0.8333, 0.3333, 0.4672], ["Si", 0.0, 0.6667, 0.4672], ["Si", 0.0, 0.1667, 0.4672], ["C", 0.1667, 0.6667, 0.454], ["C", 0.3333, 0.0, 0.454], ["C", 0.1667, 0.1667, 0.454], ["C", 0.3333, 0.5, 0.454], ["C", 0.5, 0.8333, 0.454], ["C", 0.5, 0.3333, 0.454], ["C", 0.6667, 0.6667, 0.454], ["C", 0.8333, 0.0, 0.454], ["C", 0.6667, 0.1667, 0.454], ["C", 0.8333, 0.5, 0.454], ["C", 0.0, 0.8333, 0.454], ["C", 0.0, 0.3333, 0.454], ["Si", 0.1667, 0.6667, 0.4146], ["Si", 0.3333, 0.0, 0.4146], ["Si", 0.1667, 0.1667, 0.4146], ["Si", 0.3333, 0.5, 0.4146], ["Si", 0.5, 0.8333, 0.4146], ["Si", 0.5, 0.3333, 0.4146], ["Si", 0.6667, 0.6667, 0.4146], ["Si", 0.8333, 0.0, 0.4146], ["Si", 0.6667, 0.1667, 0.4146], ["Si", 0.8333, 0.5, 0.4146], ["Si", 0.0, 0.8333, 0.4146], ["Si", 0.0, 0.3333, 0.4146], ["C", 1.0, 0.5, 0.4016], ["C", 0.1667, 0.8333, 0.4016], ["C", 0.0, 0.0, 0.4016], ["C", 0.1667, 0.3333, 0.4016], ["C", 0.3333, 0.6667, 0.4016], ["C", 0.3333, 0.1667, 0.4016], ["C", 0.5, 0.5, 0.4016], ["C", 0.6667, 0.8333, 0.4016], ["C", 0.5, 1.0, 0.4016], ["C", 0.6667, 0.3333, 0.4016], ["C", 0.8333, 0.6667, 0.4016], ["C", 0.8333, 0.1667, 0.4016], ["Si", 1.0, 0.5, 0.362], ["Si", 0.1667, 0.8333, 0.362], ["Si", 0.0, 0.0, 0.362], ["Si", 0.1667, 0.3333, 0.362], ["Si", 0.3333, 0.6667, 0.362], ["Si", 0.3333, 0.1667, 0.362], ["Si", 0.5, 0.5, 0.362], ["Si", 0.6667, 0.8333, 0.362], ["Si", 0.5, 1.0, 0.362], ["Si", 0.6667, 0.3333, 0.362], ["Si", 0.8333, 0.6667, 0.362], ["Si", 0.8333, 0.1667, 0.362], ["C", 0.1667, 0.6667, 0.3489], ["C", 0.3333, 0.0, 0.3489], ["C", 0.1667, 0.1667, 0.3489], ["C", 0.3333, 0.5, 0.3489], ["C", 0.5, 0.8333, 0.3489], ["C", 0.5, 0.3333, 0.3489], ["C", 0.6667, 0.6667, 0.3489], ["C", 0.8333, 0.0, 0.3489], ["C", 0.6667, 0.1667, 0.3489], ["C", 0.8333, 0.5, 0.3489], ["C", 0.0, 0.8333, 0.3489], ["C", 0.0, 0.3333, 0.3489], ["H", 0.1667, 0.6667, 0.3265], ["H", 0.3333, 0.0, 0.3265], ["H", 0.1667, 0.1667, 0.3265], ["H", 0.3333, 0.5, 0.3265], ["H", 0.5, 0.8333, 0.3265], ["H", 0.5, 0.3333, 0.3265], ["H", 0.6667, 0.6667, 0.3265], ["H", 0.8333, 0.0, 0.3265], ["H", 0.6667, 0.1667, 0.3265], ["H", 0.8333, 0.5, 0.3265], ["H", 0.0, 0.8333, 0.3265], ["H", 0.0, 0.3333, 0.3265], ["Si", 0.9969, 0.5004, 0.0009], ["Si", 0.1706, 0.8349, 1.0], ["Si", 0.997, 0.0021, 0.0002], ["Si", 0.1673, 0.335, 0.9986], ["Si", 0.3335, 0.6699, 0.0004], ["Si", 0.3333, 0.1699, 0.9985], ["Si", 0.5004, 0.4994, 0.0], ["Si", 0.6699, 0.837, 0.0009], ["Si", 0.4959, 0.9973, 0.0001], ["Si", 0.6684, 0.3369, 0.0008], ["Si", 0.8332, 0.6645, 0.0008], ["Si", 0.8329, 0.1627, 0.0003], ["C", 0.1647, 0.6658, 0.0133], ["C", 0.3332, 0.0027, 0.0131], ["C", 0.1655, 0.1673, 0.0125], ["C", 0.3336, 0.5024, 0.0125], ["C", 0.5016, 0.8342, 0.0134], ["C", 0.501, 0.3333, 0.0133], ["C", 0.6679, 0.668, 0.0124], ["C", 0.8335, 0.0006, 0.015], ["C", 0.6656, 0.1662, 0.0115], ["C", 0.833, 0.5005, 0.0148], ["C", 0.0012, 0.8345, 0.0114], ["C", 0.9989, 0.3335, 0.0119], ["Si", 0.1661, 0.6662, 0.0527], ["Si", 0.3332, 0.0009, 0.0524], ["Si", 0.1664, 0.1667, 0.052], ["Si", 0.3332, 0.5004, 0.0522], ["Si", 0.5004, 0.8333, 0.0527], ["Si", 0.5, 0.3329, 0.0524], ["Si", 0.6667, 0.6667, 0.0524], ["Si", 0.8335, 0.0003, 0.0533], ["Si", 0.666, 0.1662, 0.0521], ["Si", 0.8331, 0.5, 0.0534], ["Si", 0.0006, 0.8337, 0.0521], ["Si", 0.0, 0.3332, 0.0521], ["C", 0.1667, 0.5, 0.0656], ["C", 0.3333, 0.8333, 0.0656], ["C", 0.1667, 1.0, 0.0656], ["C", 0.3333, 0.3333, 0.0656], ["C", 0.5, 0.6667, 0.0656], ["C", 0.5, 0.1667, 0.0656], ["C", 0.6667, 0.5, 0.0656], ["C", 0.8333, 0.8333, 0.0656], ["C", 0.6667, 1.0, 0.0656], ["C", 0.8333, 0.3333, 0.0656], ["C", 0.0, 0.6667, 0.0656], ["C", 0.0, 0.1667, 0.0656], ["Si", 0.1667, 0.5, 0.1052], ["Si", 0.3333, 0.8333, 0.1052], ["Si", 0.1667, 1.0, 0.1052], ["Si", 0.3333, 0.3333, 0.1052], ["Si", 0.5, 0.6667, 0.1052], ["Si", 0.5, 0.1667, 0.1052], ["Si", 0.6667, 0.5, 0.1052], ["Si", 0.8333, 0.8333, 0.1052], ["Si", 0.6667, 1.0, 0.1052], ["Si", 0.8333, 0.3333, 0.1052], ["Si", 0.0, 0.6667, 0.1052], ["Si", 0.0, 0.1667, 0.1052], ["C", 0.1667, 0.6667, 0.1184], ["C", 0.3333, 0.0, 0.1184], ["C", 0.1667, 0.1667, 0.1184], ["C", 0.3333, 0.5, 0.1184], ["C", 0.5, 0.8333, 0.1184], ["C", 0.5, 0.3333, 0.1184], ["C", 0.6667, 0.6667, 0.1184], ["C", 0.8333, 0.0, 0.1184], ["C", 0.6667, 0.1667, 0.1184], ["C", 0.8333, 0.5, 0.1184], ["C", 0.0, 0.8333, 0.1184], ["C", 0.0, 0.3333, 0.1184], ["Si", 0.1667, 0.6667, 0.1578], ["Si", 0.3333, 0.0, 0.1578], ["Si", 0.1667, 0.1667, 0.1578], ["Si", 0.3333, 0.5, 0.1578], ["Si", 0.5, 0.8333, 0.1578], ["Si", 0.5, 0.3333, 0.1578], ["Si", 0.6667, 0.6667, 0.1578], ["Si", 0.8333, 0.0, 0.1578], ["Si", 0.6667, 0.1667, 0.1578], ["Si", 0.8333, 0.5, 0.1578], ["Si", 0.0, 0.8333, 0.1578], ["Si", 0.0, 0.3333, 0.1578], ["C", 1.0, 0.5, 0.1708], ["C", 0.1667, 0.8333, 0.1708], ["C", 0.0, 0.0, 0.1708], ["C", 0.1667, 0.3333, 0.1708], ["C", 0.3333, 0.6667, 0.1708], ["C", 0.3333, 0.1667, 0.1708], ["C", 0.5, 0.5, 0.1708], ["C", 0.6667, 0.8333, 0.1708], ["C", 0.5, 1.0, 0.1708], ["C", 0.6667, 0.3333, 0.1708], ["C", 0.8333, 0.6667, 0.1708], ["C", 0.8333, 0.1667, 0.1708], ["Si", 1.0, 0.5, 0.2104], ["Si", 0.1667, 0.8333, 0.2104], ["Si", 0.0, 0.0, 0.2104], ["Si", 0.1667, 0.3333, 0.2104], ["Si", 0.3333, 0.6667, 0.2104], ["Si", 0.3333, 0.1667, 0.2104], ["Si", 0.5, 0.5, 0.2104], ["Si", 0.6667, 0.8333, 0.2104], ["Si", 0.5, 1.0, 0.2104], ["Si", 0.6667, 0.3333, 0.2104], ["Si", 0.8333, 0.6667, 0.2104], ["Si", 0.8333, 0.1667, 0.2104], ["C", 0.1667, 0.6667, 0.2235], ["C", 0.3333, 0.0, 0.2235], ["C", 0.1667, 0.1667, 0.2235], ["C", 0.3333, 0.5, 0.2235], ["C", 0.5, 0.8333, 0.2235], ["C", 0.5, 0.3333, 0.2235], ["C", 0.6667, 0.6667, 0.2235], ["C", 0.8333, 0.0, 0.2235], ["C", 0.6667, 0.1667, 0.2235], ["C", 0.8333, 0.5, 0.2235], ["C", 0.0, 0.8333, 0.2235], ["C", 0.0, 0.3333, 0.2235], ["H", 0.1667, 0.6667, 0.2459], ["H", 0.3333, 0.0, 0.2459], ["H", 0.1667, 0.1667, 0.2459], ["H", 0.3333, 0.5, 0.2459], ["H", 0.5, 0.8333, 0.2459], ["H", 0.5, 0.3333, 0.2459], ["H", 0.6667, 0.6667, 0.2459], ["H", 0.8333, 0.0, 0.2459], ["H", 0.6667, 0.1667, 0.2459], ["H", 0.8333, 0.5, 0.2459], ["H", 0.0, 0.8333, 0.2459], ["H", 0.0, 0.3333, 0.2459], ["O", 0.8539, 0.1589, 0.6078], ["O", 0.2679, 0.9236, 0.8203], ["O", 0.836, 0.5348, 0.658], ["O", 0.3464, 0.6852, 0.6067], ["O", 0.4657, 0.8196, 0.81], ["O", 0.4634, 0.6179, 0.8736], ["Zr", 0.6688, 0.5244, 0.6314], ["P", 0.834, 0.5022, 0.9533], ["O", 0.0823, 0.8776, 0.6807], ["Zr", 0.905, 0.4, 0.6443], ["O", 0.6855, 0.9451, 0.66], ["O", 0.9668, 0.999, 0.966], ["P", 0.8295, 0.9976, 0.9519], ["O", 0.8414, 0.2834, 0.6911], ["O", 0.3322, 0.699, 0.9665], ["O", 0.9149, 0.957, 0.7031], ["O", 0.0312, 0.8383, 0.7301], ["P", 0.9026, 0.5094, 0.8249], ["O", 0.444, 0.9119, 0.7312], ["Zr", 0.5824, 0.1207, 0.7498], ["O", 0.3295, 0.1486, 0.606], ["O", 0.0666, 0.3795, 0.7188], ["O", 0.6936, 0.9606, 0.8342], ["P", 0.6001, 0.9743, 0.8122], ["O", 0.7515, 0.441, 0.8109], ["Zr", 0.8355, 0.6464, 0.8879], ["O", 0.3354, 0.8351, 0.9216], ["O", 0.9153, 0.4963, 0.7232], ["O", 0.6614, 0.8411, 0.607], ["O", 0.2316, 0.7477, 0.7604], ["P", 0.3222, 0.4648, 0.7993], ["O", 0.8272, 0.9977, 0.9218], ["O", 0.085, 0.3723, 0.6533], ["O", 0.1919, 0.3698, 0.8199], ["O", 0.202, 0.729, 0.7081], ["O", 0.3483, 0.6421, 0.7268], ["O", 0.2878, 0.5709, 0.7857], ["O", 0.3812, 0.6766, 0.665], ["O", 0.7014, 0.2118, 0.648], ["O", 0.4728, 0.5418, 0.8155], ["Zr", 0.233, 0.7242, 0.8026], ["P", 0.6277, 0.6063, 0.6939], ["O", 0.5428, 0.334, 0.6573], ["O", 0.9702, 0.5018, 0.9661], ["O", 0.4287, 0.3868, 0.901], ["O", 0.9609, 0.3945, 0.8238], ["O", 0.8326, 0.5034, 0.9225], ["P", 0.1665, 0.2991, 0.6418], ["O", 0.0679, 0.1355, 0.6471], ["O", 0.2046, 0.5966, 0.8369], ["O", 0.4985, 0.4878, 0.9666], ["O", 0.3066, 0.0952, 0.6585], ["O", 0.3499, 0.3693, 0.7797], ["P", 0.1101, 0.431, 0.8407], ["Zr", 0.3404, 0.3543, 0.9417], ["O", 0.4699, 0.9706, 0.9659], ["O", 0.5306, 0.1699, 0.7074], ["Zr", 0.6403, 0.0875, 0.6818], ["Zr", 0.5532, 0.3914, 0.7932], ["O", 0.3353, 0.1879, 0.965], ["P", 0.399, 0.0594, 0.8097], ["O", 0.8205, 0.6542, 0.6049], ["O", 0.6533, 0.3399, 0.6069], ["O", 0.0053, 0.9983, 0.603], ["O", 0.4118, 0.0339, 0.7786], ["O", 0.6225, 0.63, 0.663], ["O", 0.8089, 0.2502, 0.7428], ["P", 0.3091, 0.7601, 0.7328], ["O", 0.4998, 0.9962, 0.6059], ["O", 0.4594, 0.9758, 0.6582], ["O", 0.0843, 0.3626, 0.8677], ["O", 0.6627, 0.0361, 0.7835], ["O", 0.4149, 0.2068, 0.8153], ["O", 0.1587, 0.8438, 0.6077], ["O", 0.8344, 0.6382, 0.9662], ["O", 0.5107, 0.5052, 0.6064], ["O", 0.4948, 0.4726, 0.7048], ["O", 0.1903, 0.1043, 0.7104], ["P", 0.3336, 0.834, 0.9517], ["O", 0.576, 0.2962, 0.7623], ["O", 0.6358, 0.7524, 0.7076], ["O", 0.695, 0.8619, 0.9666], ["O", 0.7417, 0.6954, 0.8524], ["O", 0.1968, 0.8342, 0.9658], ["Zr", 0.9697, 0.6494, 0.694], ["O", 0.3917, 0.5621, 0.9244], ["Zr", 0.2265, 0.5471, 0.6895], ["Zr", 0.5967, 0.7286, 0.8426], ["O", 0.0112, 0.6347, 0.8061], ["O", 0.1767, 0.3407, 0.9649], ["O", 0.6986, 0.3646, 0.966], ["O", 0.8996, 0.5475, 0.8548], ["O", 0.9054, 0.8556, 0.646], ["Zr", 0.4876, 0.1516, 0.6319], ["O", 0.5408, 0.0742, 0.8246], ["O", 0.8299, 0.1343, 0.9661], ["O", 0.9804, 0.4827, 0.6073], ["O", 0.6488, 0.6333, 0.9073], ["O", 0.7693, 0.6267, 0.7046], ["Zr", 0.4001, 0.2484, 0.6879], ["O", 0.7964, 0.8677, 0.7489], ["O", 0.7519, 0.8075, 0.7997], ["O", 0.0663, 0.5665, 0.6709], ["O", 0.6692, 0.5989, 0.7637], ["O", 0.2972, 0.3556, 0.6613], ["P", 0.4866, 0.5547, 0.9015], ["Zr", 0.8408, 0.9837, 0.6314], ["P", 0.7662, 0.8983, 0.7168], ["O", 0.9851, 0.8108, 0.897], ["P", 0.9112, 0.3499, 0.7201], ["O", 0.1892, 0.3295, 0.6099], ["Zr", 0.1157, 0.9581, 0.6351], ["P", 0.7342, 0.7515, 0.7716], ["O", 0.7194, 0.0075, 0.7175], ["Zr", 0.4817, 0.8206, 0.6353], ["P", 0.0714, 0.9493, 0.7078]]}, "definitions": "The barrier for holes is the channel's valence edge less the insulator's, and that for electrons is the insulator's conduction edge less the channel's. By our own rule, the glass's valence edge passes over one filled level for every 20 anions, which in oxides usually puts it 0.2 to 0.7 eV under the highest, and with nitrogen can put it further. Its conduction edge passes over up to as many empty levels that are spread over fewer than ten atoms.", "run_times": ["r²SCAN and HSE06 on the channel's crystal (8 atoms): 8 s on 16 vCPUs (Intel Xeon).", "melt, quench and vibrations of the glass with PET-MAD, 6 runs (104 atoms): 822 to 900 s each on 4 vCPUs (Intel Xeon).", "r²SCAN relaxation of the glass in the DFT code, 6 runs (104 atoms): 122 to 902 s each on 16 vCPUs (AMD EPYC, Intel Xeon).", "levels of the glass in the DFT code, once with HSE06 and twice with dielectric-dependent PBE0, 6 runs (104 atoms): 188 to 591 s each on 16 vCPUs (AMD EPYC, Intel Xeon).", "melt and quench of the insulator on the channel with PET-MAD, 10 runs (284 atoms): 735 to 1,590 s each on 16 vCPUs (AMD EPYC, Intel Xeon).", "r²SCAN relaxation of the stack in the DFT code, 10 runs (380 atoms): 234 to 702 s each on 16 vCPUs (AMD EPYC, Intel Xeon)."]}